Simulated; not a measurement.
{"formula": "Sn3GeO8", "space_group": "Immm", "property": "band gap", "method": {"name": "HSE06, without phonons or spin–orbit coupling, but for the values that name the coupling", "program": "dft", "known_error": "In our tests on 31 oxides and halides of Zn, Cd, Ga, In, Ge, Sn or Sb, HSE06's gap was nearly always narrower than the measured one, by 0.55 eV on average."}, "notes": ["The change that spin–orbit coupling makes to the gap is from HSE06 made self-consistent with it."], "values": {"band_gap_eV": 2.88, "gap_type": "direct", "valence_top_at": "Γ", "conduction_bottom_at": "Γ", "least_direct_gap_eV": 2.88, "band_gap_with_spin_orbit_eV": 2.88, "least_direct_gap_with_spin_orbit_eV": 2.88}, "structure": {"cell": {"a": 6.239, "b": 6.609, "c": 6.627}, "sites": [["Sn", "2a", 0, 0, 0], ["Sn", "4f", 0.2494, 0.5, 0], ["Ge", "2b", 0, 0.5, 0.5], ["O", "4g", 0, 0.3028, 0], ["O", "4h", 0, 0.2028, 0.5], ["O", "8m", 0.2675, 0, 0.1874]], "relaxed_in": "r²SCAN", "starting_structure": "an ordered model of a disordered alloy, made by putting other elements into a structure from the Materials Project or the Crystallography Open Database and relaxing it with the learned potential PET-OMat"}, "ground_state": {"method": "r²SCAN", "program": "dft", "energy_above_hull_meV_per_atom": 35, "band_gap_eV": 1.77, "band_gap_with_spin_orbit_eV": 1.78, "magnetic_order": "none"}, "run_times": {"this_property": ["HSE06 single point, 2 runs (12 atoms): 7 s (3×3×3 k-mesh) and 8 s (4×4×4 k-mesh) on 16 vCPUs (AMD EPYC).", "HSE06+SOC single point (12 atoms, 3×3×3 k-mesh): 28 s on 16 vCPUs (AMD EPYC).", "Together these used 11 vCPU-minutes."]}}